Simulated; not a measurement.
{"formula": "BaY5Ag6", "space_group": "Cmmm", "property": "electric field gradients and quadrupole couplings", "method": {"name": "r²SCAN", "program": "dft", "known_error": "In our tests on 74 crystals, 83 quadrupole couplings of various elements lay typically 10% from the measured ones, and within 25% four times in five, though small ones can be far off."}, "caution": "Some of these results are doubtful; see the notes after them.", "structure": {"cell": {"a": 5.2, "b": 15.708, "c": 7.406}, "sites": [["Ba", "2a", 0, 0, 0], ["Y", "2d", 0, 0, 0.5], ["Y", "4i", 0, 0.3302, 0], ["Y", "4j", 0, 0.335, 0.5], ["Ag", "4l", 0, 0.5, 0.2799], ["Ag", "8n", 0, 0.1766, 0.2634]], "relaxed_in": "r²SCAN", "starting_structure": "a guess, made by putting other elements into a known structure and scaling its cell"}, "values": {"sites": null}, "ground_state": {"method": "r²SCAN", "program": "dft", "energy_above_hull_meV_per_atom": 61, "magnetic_order": "none"}, "notes_on_the_results": {"notes": ["The gradients are for atoms at rest. Vzz is the tensor's principal value of largest size, in 10²¹ V/m², and η its asymmetry. C_Q is the size of eQVzz/h, for ¹³⁷Ba, which has spin 3/2 and Q = +236 mb (Stone, IAEA, INDC(NDS)-0833, 2021). A site's number counts its element's sites in the structure's order. None is given as a value, since a gradient at Ba didn't settle.", "The gradient at Ba didn't settle, since its Vzz of about −0.18 changes by 0.06 on a coarser mesh of k-points.", "Vzz at other sites: Y1 +5.18, Y2 −2.79, Y3 +0.41, Ag1 +4.66, Ag2 +4.50.", "At another element's site that isn't called unsure, a coarser mesh of k-points may change the gradient by up to a quarter, or by 0.04 × 10²¹ V/m² where it is small."]}, "run_times": {"this_property": ["r²SCAN single point with electric field gradients, 2 runs (12 atoms): 14 s (320 k-points) and 23 s (576 k-points) on 16 vCPUs (AMD EPYC)."]}}